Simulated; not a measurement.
{"material": "amorphous SiO₂/largely crystalline HfO₂ with an oxide layer of Ac, at 10.9×10¹⁴ cations/cm²", "family": "thinner and thicker dipole layers between amorphous silica and largely crystalline hafnia", "design": {"dopant": "Ac", "codopant": null, "share": 50, "cations": 12}, "added_cations_1e14_per_cm2": {"Ac": 10.88}, "method": "Learned potentials made this structure. NEP89 quenched the two films, and PET-MAD relaxed them, and then, with every mass set to 25 u, melted the middle of the stack at 5000 K, held it at 3200 K for 4.5 ps, cooled it to 1400 K in 9 ps and then to 100 K, and relaxed it. r²SCAN at 500 eV (PAW, Γ point, dipole correction) then relaxed it for up to 12 steps, towards 0.12 eV/Å. Atoms tagged 0 stayed where the potentials put them, and those tagged 2 moved as one body. The undoped stacks' and crystalline oxides' values were calculated beforehand in the DFT code, with the same PAW files. A threshold shift is the vacuum step of a blank, which is the same stack with a layer of HfO₂, less this stack's. The blank's layer has as many cations as this one. What HSE06 adds to the blank is taken from a blank with eight. No cell was tested for whether bonds still join the silica to the hafnia.", "check_against_measurements": "At this dose the method failed its check. With La, Al and Y, mean shifts from the blank were 0.37 V off, where predicting no shift gives 0.29, though the three came out in the measured order. From the stack with no layer, which wasn't the check's zero, they were 0.20 V off. The measured values were interpolated or scaled from other doses, and the other elements and quantities are unchecked at this one. No measured shift was compared for Ac.", "limits": "There is no silicon channel, gate metal or fixed charge, and the layer was put at the interface by hand. The potentials have no explicit long-range electrostatics. PET-MAD's energies favour large dipoles more than r²SCAN's do, so it probably exaggerates differences between layers. The slab's free faces can set its gap. The melt's height is fixed by an assumed volume for each oxide, which the added thickness mostly repeats.", "note": "This is one small glass. Its step scatters from glass to glass by 0.6 to 1.2 V, depending on the layer, so only the mean of many is a prediction. A state's shares are as the DFT code divides it among the atoms, and another division would give other shares.", "zero_of_the_shifts": "The blank only adds HfO₂ to HfO₂, which should shift nothing, yet its vacuum step lies 0.41 ± 0.05 V from that of the stack with no layer, for an unknown cause. So the zero of these shifts is unsure by about that much, and those from the blank were mostly more negative than the measured ones.", "threshold_shift_of_all_cells_V": {"mean": -0.761, "standard_error": 0.081, "cells": 127, "mean_from_the_stack_with_no_layer": -0.349}, "r2SCAN": {"vacuum_step_hafnia_less_silica_eV": -2.232, "slab_gap_eV": 3.178, "highest_filled_state_shares": {"Si": 0.03, "O": 0.95, "Hf": 0.0, "Ac": 0.02}, "lowest_empty_state_shares": {"Si": 0.0, "O": 0.41, "Hf": 0.57, "Ac": 0.02}, "threshold_shift_V": -0.329, "largest_force_left_eV_per_angstrom": 0.155, "dopants": {"Ac": {"effective_coordination_number": 5.22, "oxygen_bond_angstrom": 2.525, "share_of_its_oxygens_on_Si": 0.48, "share_of_its_oxygens_on_Hf": 0.54}}, "Si_O_Si_bridges": 39, "oxygens_on_one_Si": 18, "O_O_bonds": 0}, "structure_from_the_learned_potentials": {"cell_angstrom": [10.5, 10.5, 32.0], "elements": "Si O O O O O Si Si Si O O Si O O O O Si O Si O O Si Si O O O Si O O Si O O Si Si O Si O Si O O Si Si Si O O O O O Si O O O O O O O O O Si O O O Si O Si O Si O O O Si O Hf Hf Hf O O O O O O O O O O O O Hf Hf Hf O O Hf Hf Hf O Hf Hf O Hf Hf O O O O O Hf O O O Hf Hf O Hf O O O Hf O Hf O O O O O O O O Hf O O O O O O Hf Hf Hf O Hf O O O O O O O O Ac Ac Ac Ac O O O O Ac O Ac Ac O Ac O Ac O O O O O Ac Ac O O Ac", "tags": "111000101110100101011000000101000111100011001001010100101011011010010101222211222112211111121122212121211122111121112212211112222212212122211122111111111111111111111111111111", "positions_angstrom": [[9.518, 5.307, 11.524], [9.203, 4.799, 18.892], [4.22, 2.289, 11.35], [1.648, 9.165, 5.83], [3.771, 7.743, 5.453], [7.476, 1.032, 6.094], [4.066, 2.117, 13.004], [8.667, 5.42, 8.507], [0.823, 5.743, 15.255], [7.968, 2.052, 13.291], [6.483, 3.574, 11.336], [5.131, 8.196, 6.24], [1.618, 9.369, 14.005], [7.151, 5.95, 8.387], [3.136, 3.356, 7.396], [10.222, 4.578, 14.978], [9.757, 3.975, 6.484], [1.65, 3.132, 11.888], [4.71, 3.02, 7.368], [2.849, 1.018, 13.344], [2.089, 4.309, 9.525], [0.182, 9.459, 6.446], [2.316, 7.725, 6.149], [6.136, 0.165, 8.116], [9.752, 8.157, 6.109], [8.655, 4.036, 7.673], [6.038, 0.501, 6.556], [3.376, 9.285, 12.107], [9.465, 2.635, 5.679], [1.985, 4.477, 11.136], [4.958, 1.707, 6.43], [1.26, 6.576, 5.73], [10.224, 6.617, 6.294], [4.527, 8.459, 11.243], [10.223, 8.268, 10.653], [5.551, 2.52, 10.464], [5.402, 1.389, 13.478], [5.891, 5.716, 7.398], [1.317, 1.88, 8.697], [0.708, 3.971, 7.201], [6.578, 10.354, 9.627], [7.574, 3.445, 12.568], [0.189, 0.71, 8.856], [9.818, 6.382, 7.866], [4.3, 6.424, 16.018], [0.458, 9.828, 8.022], [9.933, 0.17, 5.731], [8.017, 9.67, 9.941], [9.016, 1.282, 6.447], [3.067, 5.512, 11.699], [6.062, 6.858, 6.224], [10.346, 0.41, 10.404], [9.345, 1.273, 8.068], [4.539, 5.926, 8.289], [3.574, 7.719, 10.123], [2.402, 7.455, 7.759], [0.603, 5.403, 11.238], [9.585, 5.311, 5.556], [3.109, 9.917, 13.657], [9.16, 9.959, 12.423], [4.741, 8.423, 7.81], [5.489, 9.474, 10.444], [3.255, 6.066, 17.181], [5.104, 2.772, 8.912], [9.384, 9.576, 10.854], [5.697, 9.625, 5.733], [1.774, 3.389, 8.266], [8.824, 5.432, 10.097], [5.662, 4.224, 6.798], [5.323, 7.564, 12.266], [3.788, 7.325, 8.566], [6.572, 1.242, 10.466], [4.358, 4.518, 26.108], [7.858, 9.771, 26.126], [6.108, 1.854, 25.011], [7.858, 0.739, 24.733], [2.787, 7.173, 22.862], [4.357, 0.583, 21.623], [6.11, 8.477, 26.495], [4.359, 3.266, 24.523], [7.862, 8.52, 24.54], [0.909, 10.264, 17.792], [7.558, 10.471, 15.584], [6.106, 5.666, 26.54], [6.105, 0.42, 26.547], [2.964, 4.417, 22.152], [5.897, 4.266, 22.306], [2.916, 4.529, 19.979], [4.598, 5.835, 22.448], [8.448, 5.974, 14.697], [6.323, 1.797, 22.824], [4.358, 0.738, 24.726], [9.819, 3.102, 19.696], [0.783, 5.135, 22.48], [4.358, 9.773, 26.122], [0.858, 0.74, 24.726], [0.858, 4.52, 26.113], [7.76, 3.256, 22.39], [4.36, 8.518, 24.539], [4.001, 9.21, 22.346], [7.857, 4.518, 26.111], [0.229, 8.62, 20.06], [2.608, 0.423, 26.544], [2.075, 9.87, 22.571], [10.055, 9.623, 22.404], [2.433, 1.931, 22.893], [2.61, 7.108, 25.02], [9.605, 3.226, 26.486], [9.334, 1.73, 22.904], [4.655, 9.842, 18.46], [4.287, 2.521, 22.288], [1.006, 8.221, 21.891], [9.611, 8.479, 26.496], [0.651, 0.845, 22.448], [9.782, 4.05, 21.806], [4.401, 6.092, 20.484], [7.859, 5.994, 24.728], [9.607, 1.857, 25.015], [3.776, 4.837, 18.135], [9.61, 7.11, 25.021], [2.61, 5.667, 26.541], [8.039, 10.354, 20.149], [9.314, 1.691, 18.343], [2.943, 8.696, 20.63], [5.886, 7.22, 22.953], [2.609, 3.227, 26.478], [0.854, 3.266, 24.529], [9.609, 0.422, 26.547], [2.608, 1.856, 25.009], [7.858, 3.267, 24.526], [1.313, 3.492, 19.473], [9.608, 5.667, 26.541], [0.86, 5.991, 24.727], [7.772, 2.876, 20.458], [0.858, 8.517, 24.539], [9.73, 10.194, 19.063], [0.858, 9.773, 26.122], [6.109, 7.109, 25.019], [6.107, 3.225, 26.48], [4.576, 7.984, 19.484], [10.21, 6.822, 22.722], [6.516, 2.616, 17.664], [4.36, 5.992, 24.722], [2.608, 8.479, 26.493], [0.42, 1.083, 20.478], [4.136, 2.878, 20.279], [6.017, 7.25, 18.322], [9.099, 3.791, 11.993], [2.543, 0.359, 19.291], [6.649, 4.883, 18.399], [6.856, 10.188, 13.294], [10.12, 9.558, 15.671], [7.192, 4.595, 13.662], [4.34, 9.467, 14.584], [7.422, 7.658, 14.749], [10.241, 6.967, 15.642], [0.146, 1.694, 12.816], [1.718, 5.609, 16.67], [0.07, 6.775, 18.473], [4.514, 5.637, 13.634], [9.133, 8.762, 17.815], [5.907, 8.613, 16.327], [5.541, 8.866, 21.035], [6.205, 1.154, 19.393], [9.266, 6.333, 12.734], [3.849, 3.482, 13.774], [1.859, 6.162, 14.119], [10.16, 1.291, 15.05], [2.931, 7.304, 18.204], [7.688, 9.754, 22.406], [8.25, 2.42, 15.918], [7.693, 5.112, 16.336], [1.325, 5.96, 20.729], [1.353, 7.558, 12.155]]}, "structure_after_r2SCAN": {"cell_angstrom": [10.5, 10.5, 32.0], "elements": "Si O O O O O Si Si Si O O Si O O O O Si O Si O O Si Si O O O Si O O Si O O Si Si O Si O Si O O Si Si Si O O O O O Si O O O O O O O O O Si O O O Si O Si O Si O O O Si O Hf Hf Hf O O O O O O O O O O O O Hf Hf Hf O O Hf Hf Hf O Hf Hf O Hf Hf O O O O O Hf O O O Hf Hf O Hf O O O Hf O Hf O O O O O O O O Hf O O O O O O Hf Hf Hf O Hf O O O O O O O O Ac Ac Ac Ac O O O O Ac O Ac Ac O Ac O Ac O O O O O Ac Ac O O Ac", "tags": "111000101110100101011000000101000111100011001001010100101011011010010101222211222112211111121122212121211122111121112212211112222212212122211122111111111111111111111111111111", "positions_angstrom": [[9.391, 5.196, 11.545], [8.596, 4.155, 18.788], [4.102, 2.056, 11.243], [1.648, 9.165, 5.83], [3.771, 7.743, 5.453], [7.476, 1.032, 6.094], [4.027, 1.826, 12.908], [8.667, 5.42, 8.507], [0.604, 5.42, 15.04], [7.811, 1.898, 13.29], [6.28, 3.501, 11.418], [5.131, 8.196, 6.24], [1.552, 9.165, 14.028], [7.151, 5.95, 8.387], [3.136, 3.356, 7.396], [9.997, 4.306, 14.629], [9.757, 3.975, 6.484], [1.656, 2.996, 11.898], [4.71, 3.02, 7.368], [2.751, 0.857, 13.423], [1.991, 4.298, 9.544], [0.182, 9.459, 6.446], [2.316, 7.725, 6.149], [6.136, 0.165, 8.116], [9.752, 8.157, 6.109], [8.655, 4.036, 7.673], [6.038, 0.501, 6.556], [3.328, 9.154, 12.153], [9.465, 2.635, 5.679], [1.899, 4.369, 11.17], [4.958, 1.707, 6.43], [1.26, 6.576, 5.73], [10.224, 6.617, 6.294], [4.485, 8.417, 11.235], [10.212, 8.248, 10.55], [5.464, 2.428, 10.464], [5.273, 0.874, 13.191], [5.891, 5.716, 7.398], [1.317, 1.88, 8.697], [0.708, 3.971, 7.201], [6.549, 10.335, 9.639], [7.417, 3.289, 12.593], [0.189, 0.71, 8.856], [9.818, 6.382, 7.866], [4.11, 5.723, 16.128], [0.458, 9.828, 8.022], [9.933, 0.17, 5.731], [7.97, 9.628, 9.994], [9.016, 1.282, 6.447], [2.99, 5.432, 11.67], [6.062, 6.858, 6.224], [10.312, 0.407, 10.393], [9.345, 1.273, 8.068], [4.539, 5.926, 8.289], [3.538, 7.69, 10.112], [2.402, 7.455, 7.759], [0.491, 5.231, 11.372], [9.585, 5.311, 5.556], [3.05, 9.745, 13.73], [9.203, 9.853, 12.434], [4.741, 8.423, 7.81], [5.417, 9.477, 10.433], [2.834, 5.487, 17.091], [5.104, 2.772, 8.912], [9.391, 9.555, 10.844], [5.697, 9.625, 5.733], [1.774, 3.389, 8.266], [8.815, 5.374, 10.079], [5.662, 4.224, 6.798], [5.355, 7.52, 12.198], [3.788, 7.325, 8.566], [6.58, 1.24, 10.423], [3.65, 3.929, 26.038], [7.15, 9.182, 26.056], [5.4, 1.265, 24.941], [7.15, 0.15, 24.663], [2.074, 6.558, 22.795], [3.555, 0.087, 21.503], [5.402, 7.887, 26.425], [3.651, 2.676, 24.453], [7.154, 7.931, 24.47], [0.329, 9.81, 17.842], [7.412, 10.206, 15.543], [5.398, 5.077, 26.47], [5.397, -0.169, 26.477], [2.311, 3.848, 22.072], [5.194, 3.691, 22.244], [2.268, 4.038, 19.878], [3.924, 5.318, 22.322], [8.247, 5.828, 14.618], [5.609, 1.22, 22.766], [3.65, 0.149, 24.656], [9.189, 2.532, 19.659], [0.156, 4.571, 22.356], [3.65, 9.184, 26.053], [0.15, 0.15, 24.656], [0.15, 3.931, 26.043], [7.042, 2.671, 22.329], [3.652, 7.929, 24.469], [3.204, 8.746, 22.22], [7.148, 3.929, 26.041], [-0.589, 7.885, 19.902], [1.9, -0.167, 26.474], [1.286, 9.26, 22.552], [9.328, 9.025, 22.236], [1.717, 1.361, 22.842], [1.902, 6.519, 24.95], [8.896, 2.637, 26.416], [8.623, 1.148, 22.856], [4.027, 9.468, 18.46], [3.582, 1.996, 22.19], [0.278, 7.633, 21.688], [8.903, 7.89, 26.426], [-0.078, 0.243, 22.374], [9.174, 3.44, 21.732], [3.719, 5.6, 20.397], [7.151, 5.405, 24.658], [8.899, 1.268, 24.945], [3.206, 4.234, 18.094], [8.902, 6.52, 24.951], [1.902, 5.078, 26.471], [7.332, 9.706, 19.995], [8.578, 1.106, 18.359], [2.19, 8.2, 20.548], [5.311, 6.551, 22.918], [1.901, 2.638, 26.408], [0.145, 2.677, 24.459], [8.901, -0.167, 26.478], [1.9, 1.266, 24.939], [7.15, 2.678, 24.456], [0.734, 2.832, 19.358], [8.9, 5.078, 26.471], [0.152, 5.402, 24.657], [7.142, 2.328, 20.427], [0.15, 7.928, 24.469], [9.106, 9.578, 18.984], [0.15, 9.184, 26.052], [5.401, 6.52, 24.949], [5.399, 2.635, 26.41], [3.88, 7.621, 19.339], [9.552, 6.223, 22.624], [6.011, 2.34, 17.414], [3.651, 5.402, 24.652], [1.9, 7.89, 26.423], [-0.224, 0.494, 20.422], [3.482, 2.374, 20.192], [5.516, 6.973, 18.433], [8.899, 3.691, 11.959], [1.968, 0.286, 19.174], [5.978, 4.6, 18.101], [6.799, 9.708, 13.185], [9.971, 9.334, 15.586], [7.031, 4.397, 13.741], [4.228, 9.214, 14.694], [7.152, 7.457, 14.577], [10.051, 6.659, 15.506], [0.027, 1.71, 12.954], [1.348, 5.049, 16.479], [-0.704, 6.157, 18.101], [4.426, 5.459, 13.599], [8.486, 8.332, 17.564], [5.938, 8.36, 16.437], [4.779, 8.286, 21.083], [5.758, 0.805, 19.113], [9.052, 6.277, 12.674], [4.054, 3.204, 13.698], [1.727, 5.947, 14.048], [10.019, 1.113, 15.178], [2.455, 6.746, 18.058], [6.921, 9.105, 22.231], [7.939, 2.081, 15.851], [7.618, 5.296, 16.455], [0.669, 5.343, 20.602], [1.284, 7.48, 12.104]]}, "run_times": ["melt and quench of 2 cells with the learned potential PET-MAD, 64 runs (174 atoms): 2,699 to 5,147 s each on 4 vCPUs (AMD EPYC, Intel Xeon).", "r²SCAN relaxation, 128 runs (174 atoms): 419 to 4,135 s each on 16 vCPUs (AMD EPYC, Intel Xeon).", "a step, with no result as it stopped with an error, 8 runs: 7 to 9 s each on 16 vCPUs (AMD EPYC, Intel Xeon)."]}